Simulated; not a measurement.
{"formula": "Ba2LaInS5", "space_group": "Cmc2_1", "property": "dielectric response", "method": {"name": "r²SCAN perturbation theory for the field, and r²SCAN+rVV10 finite displacements for the vibrations, at 0 K", "program": "dft", "known_error": "In our tests against measurements, in r²SCAN, electronic permittivities of main-group and closed-shell compounds were typically 4% too high (65 crystals), and static ones under 20 were 4% off (85, mostly measured at room temperature)."}, "notes": ["The indices and the reflectance, at normal incidence, hold well below the gap and above the vibrations, and the polarisability is by Clausius and Mossotti's relation. A single permittivity is a mean over directions, and the single index and the reflectance follow from the mean electronic permittivity. The principal indices are listed lowest first, and the birefringence is their spread.", "Tensors have x along a and y in the plane of a and b, and a Born tensor is that of the atom at its site's listed position, with a row for each direction of the field. An element's sites are numbered in the structure's order.", "The listed frequencies are harmonic, at Γ and transverse, with each degenerate set given once. Stability away from Γ wasn't calculated.", "The static permittivity is for a cell that keeps its shape, so it leaves out any part from a piezoelectric strain.", "The remaining notes are on the crystal's structure and ground state.", "The gap in r²SCAN+rVV10 is typically 20 to 30% too narrow, by our tests."], "values": {"static_permittivity": 14.3, "electronic_permittivity": 5.44, "ionic_permittivity": 8.85, "refractive_index": 2.33, "principal_refractive_indices": [2.298, 2.327, 2.372], "birefringence": 0.074, "reflectance_below_the_gap": 0.16, "electronic_polarisability_Å3_per_formula_unit": 35.3, "static_permittivity_tensor": [[13.2, 0, 0], [0, 17.5, 0], [0, 0, 12.1]], "electronic_permittivity_tensor": [[5.62, 0, 0], [0, 5.41, 0], [0, 0, 5.28]], "born_charges_e": [{"site": "Ba1", "mean": 2.64, "tensor": [[2.5, 0, 0], [0, 2.58, 0.2], [0, 0.23, 2.85]]}, {"site": "Ba2", "mean": 2.69, "tensor": [[2.78, 0, 0], [0, 2.61, -0.14], [0, 0.15, 2.69]]}, {"site": "La", "mean": 3.8, "tensor": [[4.47, 0, 0], [0, 3.88, -0.3], [0, -0.25, 3.04]]}, {"site": "In", "mean": 2.97, "tensor": [[3.12, 0, 0], [0, 3.3, -0.08], [0, 0.05, 2.47]]}, {"site": "S1", "mean": -2.19, "tensor": [[-2.73, 0, 0], [0, -2.27, -0.1], [0, 0.03, -1.56]]}, {"site": "S2", "mean": -2.65, "tensor": [[-3.31, 0, 0], [0, -1.92, 0.09], [0, 0.05, -2.71]]}, {"site": "S3", "mean": -2.48, "tensor": [[-2.64, 0, 0], [0, -2.53, -0.16], [0, -0.13, -2.27]]}, {"site": "S4", "mean": -2.63, "tensor": [[-2.18, 0, 0], [0, -3.32, -0.11], [0, -0.2, -2.41]]}, {"site": "S5", "mean": -2.15, "tensor": [[-2.01, 0, 0], [0, -2.35, -0.05], [0, 0.03, -2.11]]}], "infrared_active_frequencies_cm-1": [39, 46, 51, 60, 62, 70, 71, 77, 81, 82, 85, 93, 95, 98, 107, 121, 128, 158, 162, 164, 174, 177, 180, 181, 186, 188, 197, 202, 212, 217, 223, 242, 248, 249, 259, 261, 270, 270, 277, 283, 334, 350], "permittivity_that_each_adds": [0.14, 0.13, 0.17, 0.78, 0.0, 0.02, 0.14, 0.0, 0.0, 0.2, 0.38, 0.05, 0.1, 0.22, 0.19, 0.02, 0.01, 0.37, 0.01, 1.11, 0.28, 0.0, 0.68, 0.39, 1.42, 0.35, 0.62, 0.18, 0.26, 0.02, 0.17, 0.0, 0.0, 0.0, 0.11, 0.05, 0.01, 0.0, 0.0, 0.16, 0.07, 0.01], "other_optical_frequencies_cm-1": [55, 61, 70, 81, 160, 174, 189, 210, 284], "highest_polar_longitudinal_frequency_cm-1": 351}, "structure": {"cell": {"a": 4.232, "b": 18.173, "c": 12.894}, "sites": [["Ba", "4a", 0, 0.1118, 0], ["Ba", "4a", 0, 0.1312, 0.3706], ["La", "4a", 0, 0.2122, 0.6669], ["In", "4a", 0, 0.4569, 0.2416], ["S", "4a", 0, 0.0461, 0.6359], ["S", "4a", 0, 0.2882, 0.0197], ["S", "4a", 0, 0.3214, 0.3154], ["S", "4a", 0, 0.365, 0.6831], ["S", "4a", 0, 0.493, 0.9148]], "relaxed_in": "r²SCAN+rVV10", "starting_structure": "a calculated one from the Alexandria database"}, "ground_state": {"method": "r²SCAN+rVV10", "program": "dft", "energy_above_hull_meV_per_atom": 24, "magnetic_order": "none"}, "notes_on_the_results": {"notes": ["Of the 8.85 that the ions add to the mean permittivity, 1.42 comes from the vibration at 186 cm⁻¹ (kinetic energy 83% S and 13% La), 1.11 from that at 164 cm⁻¹ (83% S and 11% La) and 0.78 from that at 60 cm⁻¹ (61% In, 14% La, 14% Ba and 11% S). The lowest vibration that adds 0.1 or more is at 39 cm⁻¹ (45% In, 25% Ba, 16% S and 13% La), and adds 0.14. The polar vibrations' mean frequency, weighted by what each adds and taken over inverse squares, is 105 cm⁻¹.", "The lowest optical vibration's kinetic energy is 45% In, 25% Ba, 16% S and 13% La, and the highest one's 78% S and 22% In."]}, "run_times": {"this_property": ["r²SCAN+rVV10 finite-difference Γ-point phonons with their ground state (18 atoms, 40 k-points): 3.9 min on 16 vCPUs (AMD EPYC).", "r²SCAN DFPT permittivity and Born charges with their ground state (18 atoms, 40 k-points, further k-points of its own for the field's response): 45 s on 16 vCPUs (AMD EPYC).", "Together these used 74 vCPU-minutes."]}}